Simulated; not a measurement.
{"formula": "Co(NH3)6(SeCN)Cl2", "space_group": "C2/m", "property": "electric field gradients and quadrupole couplings", "method": {"name": "r²SCAN+rVV10", "program": "dft", "known_error": "In our tests on 74 crystals, 83 quadrupole couplings of various elements lay typically 10% from the measured ones, and within 25% four times in five, though small ones can be far off."}, "notes": ["The gradients are for atoms at rest. Vzz is the tensor's principal value of largest size. A coupling is the size of eQVzz/h, for the isotope's tabulated quadrupole moment Q (Stone, IAEA, INDC(NDS)-0833, 2021). A site's number counts its element's sites in the structure's order.", "Our tests had no ²H, and no ¹⁴N in a molecule. Where water or a CH₃, NH₃ or NH₄ group turns, a measured coupling is an average, and can be far smaller.", "The remaining notes are on the crystal's structure and ground state.", "In a crystal of molecules, the gap in r²SCAN+rVV10 was typically 35 to 45% narrower than by G₀W₀ in our tests.", "r²SCAN puts the magnetic metals Cr, Fe and Co too low in energy beside many of their compounds, so this crystal's energy above the hull may be too high."], "caution": "Some of these results are doubtful; see the notes after them.", "structure": {"cell": {"a": 12.822, "b": 7.066, "c": 13.85, "beta": 115.55}, "sites": [["Co", "2a", 0, 0, 0], ["Co", "2d", 0, 0.5, 0.5], ["C", "4i", 0.2291, 0, 0.8058], ["N", "4i", 0.0748, 0, 0.1565], ["N", "4i", 0.1418, 0, 0.8133], ["N", "4i", 0.3979, 0, 0.5707], ["N", "8j", 0.0919, 0.3, 0.5982], ["N", "8j", 0.108, 0.1928, 0.9976], ["H", "4i", 0.0142, 0, 0.1865], ["H", "4i", 0.3115, 0, 0.518], ["H", "8j", 0.0908, 0.3843, 0.3818], ["H", "8j", 0.039, 0.1907, 0.598], ["H", "8j", 0.0962, 0.3183, 0.0282], ["H", "8j", 0.1046, 0.22, 0.9238], ["H", "8j", 0.1317, 0.3454, 0.6761], ["H", "8j", 0.1252, 0.1165, 0.1878], ["H", "8j", 0.1523, 0.2419, 0.5776], ["H", "8j", 0.1911, 0.152, 0.0463], ["Se", "4i", 0.3659, 0, 0.7981], ["Cl", "4i", 0.1239, 0, 0.4206], ["Cl", "4i", 0.3522, 0, 0.1704]], "relaxed_in": "r²SCAN+rVV10", "starting_structure": "a measured one from the Crystallography Open Database"}, "values": {"sites": {"Co1": {"Vzz_1e21_V_per_m2": -0.36, "asymmetry": 0.97, "isotope": "59Co", "quadrupole_coupling_size_MHz": 3.68, "highest_NQR_line_MHz": 0.709}, "Co2": {"Vzz_1e21_V_per_m2": -1.47, "asymmetry": 0.45, "isotope": "59Co", "quadrupole_coupling_size_MHz": 14.9, "highest_NQR_line_MHz": 3.14}, "C": {"Vzz_1e21_V_per_m2": -3.26, "asymmetry": 0.04}, "N1": {"Vzz_1e21_V_per_m2": -3.24, "asymmetry": 0.36, "isotope": "14N", "quadrupole_coupling_size_MHz": 1.6, "highest_NQR_line_MHz": 1.34}, "N2": {"Vzz_1e21_V_per_m2": -5.87, "asymmetry": 0.06, "isotope": "14N", "quadrupole_coupling_size_MHz": 2.9, "highest_NQR_line_MHz": 2.22}, "N3": {"Vzz_1e21_V_per_m2": -3.35, "asymmetry": 0.35, "isotope": "14N", "quadrupole_coupling_size_MHz": 1.66, "highest_NQR_line_MHz": 1.39}, "N4": {"Vzz_1e21_V_per_m2": -3.29, "asymmetry": 0.18, "isotope": "14N", "quadrupole_coupling_size_MHz": 1.63, "highest_NQR_line_MHz": 1.29}, "N5": {"Vzz_1e21_V_per_m2": -3.27, "asymmetry": 0.13, "isotope": "14N", "quadrupole_coupling_size_MHz": 1.62, "highest_NQR_line_MHz": 1.26}, "H1": {"Vzz_1e21_V_per_m2": 2.95, "asymmetry": 0.08, "isotope": "2H", "quadrupole_coupling_size_MHz": 0.204, "highest_NQR_line_MHz": 0.157}, "H2": {"Vzz_1e21_V_per_m2": 2.89, "asymmetry": 0.06, "isotope": "2H", "quadrupole_coupling_size_MHz": 0.2, "highest_NQR_line_MHz": 0.153}, "H3": {"Vzz_1e21_V_per_m2": 3.38, "asymmetry": 0.03, "isotope": "2H", "quadrupole_coupling_size_MHz": 0.233, "highest_NQR_line_MHz": 0.177}, "H4": {"Vzz_1e21_V_per_m2": 3.11, "asymmetry": 0.06, "isotope": "2H", "quadrupole_coupling_size_MHz": 0.215, "highest_NQR_line_MHz": 0.164}, "H5": {"Vzz_1e21_V_per_m2": 3.33, "asymmetry": 0.04, "isotope": "2H", "quadrupole_coupling_size_MHz": 0.23, "highest_NQR_line_MHz": 0.175}, "H6": {"Vzz_1e21_V_per_m2": 3.26, "asymmetry": 0.04, "isotope": "2H", "quadrupole_coupling_size_MHz": 0.225, "highest_NQR_line_MHz": 0.171}, "H7": {"Vzz_1e21_V_per_m2": 3.11, "asymmetry": 0.05, "isotope": "2H", "quadrupole_coupling_size_MHz": 0.215, "highest_NQR_line_MHz": 0.164}, "H8": {"Vzz_1e21_V_per_m2": 3.37, "asymmetry": 0.04, "isotope": "2H", "quadrupole_coupling_size_MHz": 0.233, "highest_NQR_line_MHz": 0.177}, "H9": {"Vzz_1e21_V_per_m2": 3.4, "asymmetry": 0.03, "isotope": "2H", "quadrupole_coupling_size_MHz": 0.235, "highest_NQR_line_MHz": 0.178}, "H10": {"Vzz_1e21_V_per_m2": 3.05, "asymmetry": 0.05, "isotope": "2H", "quadrupole_coupling_size_MHz": 0.211, "highest_NQR_line_MHz": 0.161}, "Se": {"Vzz_1e21_V_per_m2": 57.7, "asymmetry": 0.01}, "Cl1": {"Vzz_1e21_V_per_m2": -1.94, "asymmetry": 0.66, "Vzz_axis": "at 68° to the line to its nearest atom, an H", "isotope": "35Cl", "quadrupole_coupling_size_MHz": 3.83, "highest_NQR_line_MHz": 2.05}, "Cl2": {"Vzz_1e21_V_per_m2": -1.57, "asymmetry": 0.83, "Vzz_axis": "along b", "isotope": "35Cl", "quadrupole_coupling_size_MHz": 3.1, "highest_NQR_line_MHz": 1.71}}}, "ground_state": {"method": "r²SCAN+rVV10", "program": "dft", "energy_above_hull_meV_per_atom": 3, "magnetic_order": "none"}, "notes_on_the_results": {"notes": ["By Löwdin's projections, Cl1's p orbital along the axis of Vzz holds 1.93 electrons, and the two across it 1.89 each on average; Cl2's p orbital along the axis of Vzz holds 1.91 electrons, and the two across it 1.89 each on average. These counts move charge from anions to cations, so they compare only between sites with like neighbours, and to about 0.03 electron. In our tests an imbalance of under 0.2 electron followed the gradient poorly.", "Where the asymmetry is near 1, Vzz's sign and axis say little."]}, "run_times": {"this_property": ["r²SCAN+rVV10 single point with electric field gradients (60 atoms, 81 k-points): 19 s on 16 vCPUs (AMD EPYC).", "r²SCAN+rVV10 single point (60 atoms, 81 k-points): 59 s on 16 vCPUs (Intel Xeon).", "Together these used 21 vCPU-minutes."]}}